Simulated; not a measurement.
{"material": "amorphous Ni₆₀B₂₅Fe₁₅", "nominal_atomic_percent": {"B": 25.0, "Fe": 15.0, "Ni": 60.0}, "how_its_cells_were_made": "The learned potential PET-OMat-S 1.0 cooled 6 melts of about 100 atoms (starting temperature 2600 to 2800 K) at 71 to 76 K/ps, with its pressure corrected to DFT's, to 45% of their starting temperature, and then to 300 K in a few ps. VASP, in r²SCAN at one k-point, with collinear spin from a ferromagnetic start, then relaxed each glass's atoms and volume at 0 K. So fast a quench leaves more disorder than a real glass has, and the composition may really crystallise or unmix.", "cell": "Number 2 of 6. One cell's values scatter about the glass's.", "atoms_in_the_cell": {"B": 26, "Fe": 15, "Ni": 61}, "structure": {"method": "A learned potential's quench, relaxed in r²SCAN by VASP.", "cubic_cell_side_angstrom": 9.917, "positions_angstrom": {"B": [[2.01, 0.67, 4.25], [1.37, 1.28, 9.74], [6.37, 9.06, 6.99], [6.03, 5.41, 5.58], [2.54, 8.8, 7.33], [9.62, 0.38, 6.68], [6.03, 0.86, 8.21], [5.54, 2.06, 4.53], [5.29, 9.22, 2.59], [0.01, 8.98, 1.46], [3.39, 5.93, 8.78], [3.39, 1.65, 7.05], [8.7, 3.73, 7.15], [5.78, 4.18, 8.65], [0.79, 6.88, 7.46], [2.97, 1.99, 2.98], [0.37, 6.1, 2.55], [9.82, 4.42, 4.89], [9.07, 8.48, 4.22], [8.01, 6.61, 0.62], [2.17, 7.02, 4.72], [2.71, 8.07, 2.01], [7.25, 1.78, 2.15], [4.41, 3.17, 1.73], [6.18, 7.36, 7.78], [7.44, 6.85, 8.93]], "Fe": [[2.26, 2.75, 8.52], [3.04, 0.32, 8.81], [6.25, 8.89, 9.24], [2.98, 8.88, 5.13], [9.86, 4.11, 8.81], [0.41, 9.19, 8.45], [7.89, 6.84, 5.25], [1.19, 8.61, 3.35], [9.03, 2.54, 3.71], [6.98, 5.2, 1.71], [7.47, 1.53, 9.83], [4.07, 5.6, 4.78], [3.6, 6.63, 0.82], [0.56, 8.35, 6.09], [8.01, 0.21, 7.99]], "Ni": [[2.64, 3.9, 2.01], [8.27, 7.81, 7.44], [8.51, 1.92, 6.09], [4.7, 5.16, 2.21], [9.55, 6.51, 9.0], [1.09, 1.27, 2.51], [7.18, 1.1, 4.04], [1.74, 0.69, 6.55], [4.52, 5.26, 7.3], [0.66, 4.22, 3.02], [8.46, 3.14, 1.47], [5.15, 1.03, 0.06], [6.24, 6.11, 3.76], [1.91, 5.08, 7.72], [9.43, 5.26, 1.09], [1.71, 2.67, 4.43], [2.77, 6.95, 6.58], [4.38, 9.75, 6.93], [5.52, 7.47, 5.89], [8.47, 8.5, 0.13], [9.88, 1.77, 8.25], [5.53, 3.52, 5.87], [0.17, 6.62, 4.4], [3.72, 1.41, 5.1], [3.98, 4.14, 9.75], [6.98, 5.5, 7.29], [8.47, 5.09, 3.42], [4.26, 7.81, 8.36], [4.14, 3.4, 3.84], [6.99, 8.41, 3.61], [9.53, 0.78, 0.57], [5.59, 6.07, 9.4], [7.14, 2.86, 7.91], [0.11, 0.54, 4.73], [7.68, 4.76, 9.42], [9.52, 5.55, 6.62], [1.78, 5.18, 0.16], [5.26, 9.61, 4.56], [3.07, 1.78, 0.94], [1.78, 5.07, 5.23], [4.78, 2.46, 8.1], [5.17, 1.48, 2.57], [4.29, 7.61, 3.27], [6.22, 1.18, 6.27], [6.83, 9.83, 1.56], [2.32, 6.19, 2.93], [6.05, 3.28, 0.68], [8.84, 9.89, 2.78], [0.82, 2.98, 0.75], [3.32, 9.88, 2.85], [7.97, 9.38, 5.63], [0.63, 3.27, 6.48], [1.82, 9.49, 0.81], [3.14, 3.47, 6.34], [6.18, 7.45, 1.49], [1.0, 7.29, 1.12], [7.81, 4.16, 5.43], [6.59, 3.41, 3.3], [4.24, 8.89, 0.84], [2.01, 7.47, 8.89], [8.76, 7.41, 2.35]]}}, "density": {"method": "The volume that VASP's r²SCAN gave after the learned potential's quench.", "known_error": "Against 31 measured amorphous metals it was 3% high on average, and its root-mean-square error in a change was 9%.", "g_per_cm3": 8.0}}